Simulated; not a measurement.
{"formula": "ZrMoCr", "space_group": "Imma", "property": "orbital make-up of the electronic states", "method": {"name": "r²SCAN, with Löwdin's projections of the states", "program": "our DFT code", "known_error": "In our tests on 61 crystals, our DFT code and VASP agreed within 0.05 eV on a centre and 1 point on a share nine times in ten, but another choice of orbitals often changes a share by 10 to 60% of itself, and typically moves a centre by 0.1 eV, or by 0.3 for an early metal's d and 0.7 for a metal's p."}, "notes": ["Our DFT code projects the states on free atoms' orbitals, made orthogonal by Löwdin's method, and our own script averages over energy, so counts and shares are approximate.", "A shell's centre is the mean energy of the middle 80% of its filled states, over all its element's atoms, and its marks are the means around their 10% and 90% points. Its count includes its share of the bonds, so a formally empty shell has one too.", "Energies are from the Fermi level, and states are counted down to −17 eV. A shell may have gaps between its marks, so its centre is a mean and needn't be a level. Weight in a distant band can pull a mark far out, and the centre too.", "Densities of states are of both spins, and are converged to about 5%, except beside narrow peaks and in dips. Those at the Fermi level are averaged over about 0.1 eV, so beside a steep edge they take in its tail.", "The rest of the states lies in shells that aren't named, such as most elements' outer s, or in no orbital, as between the atoms. Most metals' empty p shells aren't projected on, so their neighbours' counts and shares take in part of that weight.", "The remaining notes are on the crystal's structure and ground state.", "r²SCAN puts the magnetic metals Cr, Fe and Co too low in energy beside many of their compounds, so one that has been made can seem unstable, most of all where that element is among its competing phases.", "r²SCAN can give a metal moments that are too large, or that the real one lacks, and can choose the wrong order."], "values": {"filled_shells": {"Zr 4d": {"electrons_per_atom": 3.0, "centre_eV": -1.62, "lower_mark_eV": -3.5, "upper_mark_eV": -0.3}, "Mo 4d": {"electrons_per_atom": 5.4, "centre_eV": -2.1, "lower_mark_eV": -3.7, "upper_mark_eV": -0.7}, "Cr 3d": {"electrons_per_atom": 5.0, "centre_eV": -1.83, "lower_mark_eV": -3.3, "upper_mark_eV": -0.5}}, "states_at_the_fermi_level_per_eV_per_atom": 0.55, "mean_states_per_eV_per_atom_in_ranges_from_the_fermi_level": {"−1.5 to 0 eV": 1.29, "−0.3 to 0 eV": 0.94, "0 to 0.3 eV": 0.44, "0 to 1.5 eV": 0.94}, "shares_at_the_fermi_level_percent": {"Zr 4d": 33, "Cr 3d": 31, "Mo 4d": 21, "the rest": 14}, "states_at_the_fermi_level_per_eV_per_atom_of_its_element": {"Zr 4d": 0.55, "Mo 4d": 0.35, "Cr 3d": 0.52}}, "structure": {"cell": {"a": 5.221, "b": 5.179, "c": 7.623}, "sites": [["Zr", "4e", 0, 0.25, 0.6249], ["Mo", "4a", 0, 0, 0], ["Cr", "4c", 0.25, 0.25, 0.25]], "relaxed_in": "r²SCAN", "starting_structure": "a calculated one from the Materials Project"}, "ground_state": {"method": "r²SCAN", "program": "our DFT code", "energy_above_hull_meV_per_atom": 71, "magnetic_order": "antiferromagnetic"}, "notes_on_the_results": {"notes": ["Within 1.5 eV of the Fermi level the density of states, per eV and atom and averaged over about 0.1 eV, is highest (1.71) at −0.95 eV. Within 1.5 eV of the Fermi level it is lowest (0.41) at +0.10 eV."]}, "run_times": {"this_property": ["Our DFT code, r²SCAN single point with density of states (12 atoms, 245 k-points, 1,521-point k-mesh for the density of states, spin-polarised): 43 s on 16 vCPUs (AMD EPYC)."]}}